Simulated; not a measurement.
{"material": "amorphous Sn₄₈Zn₃₇Ge₁₅ oxide", "family": "amorphous oxide semiconductors", "design": {"base": "Sn", "second": "Ge", "second_percent": 15, "third": "Zn", "third_percent": 37, "fourth": null, "fourth_percent": 0}, "nominal_atomic_percent": {"Ge": 5.7, "O": 61.98, "Sn": 18.25, "Zn": 14.07}, "method": "One cell of this glass, which learned potentials quenched from the melt and DFT then relaxed. One cell's values scatter about the glass's. Springs kept the hot anions from pairing. So fast a quench leaves more disorder than a real glass has, and the composition may really crystallise or unmix. VASP then calculated the cells in r²SCAN+rVV10 at one k-point, without spin. A cell counts as relaxed if no force is over 0.15 eV/Å. A learned potential proposes how the ions follow a strain or a field, and directions in which it slides are pinned. That can leave one cell's modulus a fifth too high. The moduli are Voigt's averages, an upper bound. Neighbours are counted within 1.32 times the cation's usual distance to its three nearest anions, and their means are over the cations. The mean bond length averages each kind of bond's median. The formation energy is from the elements' crystals and molecules, whose runs had their own cutoff and k-meshes, with no correction. The electrons' responses are plain r²SCAN's. ε∞ is from our DFT code, by perturbation theory on a 3×3×3 mesh, with the cells as VASP had relaxed them. The ions' part of κ is VASP's, with Born charges from a finite field at one k-point. The spectrum is VASP's, of independent electrons on a 3×3×3 mesh, with the empty bands raised by HSE06's shift. Tauc's line is fitted where α is 30,000 to 200,000 per cm, and no gap is given where it ends well below the cells' lowest transitions. The index is at 633 nm, from our DFT code's ε∞, with that spectrum's dispersion.", "check_against_measurements": {"summary": "Against measurements on dense films and bulk glasses of oxides and oxynitrides, this method's mean error, and its root-mean-square error in a change, were: density 1% low and 5% (45 cases); Young's modulus 18% low and 21% (29 cases); index 1% high and 3% (34 cases); dielectric constant κ 3% low and 37% (76 cases); Tauc gap 13% low and 23% (31 cases, and 1 with no value). Over amorphous materials of all sorts, they were 1% high and 2% for 50 bond lengths, and 1% high and 13% for 53 coordination numbers. No formation energy or thermal conductivity was compared. Those cases had ε∞ from VASP's finite field at one k-point, so the index and κ with our DFT code's ε∞ haven't been compared with measurements.", "properties": {"density": {"bar": "met", "least_change_taken_as_resolved": "12%"}, "Young's modulus": {"bar": "missed, with an error in a change of 21% (23% among films), against a bar of 11% and 64% for predicting no change", "least_change_taken_as_resolved": "26%"}, "refractive index": {"bar": "missed, with an error in a change of 4.1% among films, against a bar of 3.5% and 19% for predicting no change", "least_change_taken_as_resolved": "7%"}, "dielectric constant κ": {"bar": "missed, with an error in a change of 37% (45% among films), against a bar of 15% and 90% for predicting no change", "least_change_taken_as_resolved": "57%"}, "mean bond length": {"bar": "missed, with an error in a change of 2.7% among films, against a bar of 2% and 22% for predicting no change", "least_change_taken_as_resolved": "4%"}, "mean coordination number": {"bar": "missed, with an error in a change of 13% (15% among films), against a bar of 10% and 69% for predicting no change", "least_change_taken_as_resolved": "17%"}}}, "atoms_in_the_cell": {"Ge": 6, "O": 62, "Sn": 18, "Zn": 14}, "density_g_per_cm3": 6.097, "youngs_modulus_gpa": 136.315, "mean_coordination": 5.211, "mean_bond_length_angstrom": 2.014, "formation_energy_ev_per_atom": -1.718, "static_dielectric_constant": 13.276, "refractive_index": 2.083, "bulk_modulus_gpa": 117.254, "shear_modulus_gpa": 52.178, "electronic_dielectric_constant": 4.134, "hse06_gap_between_levels_at_gamma_ev": 2.393, "failures": [], "structure_from_the_learned_potential": {"cubic_cell_side_angstrom": 10.694, "positions_angstrom": {"Ge": [[6.768, 10.252, 6.913], [8.17, 4.761, 5.777], [5.309, 5.928, 5.4], [3.126, 6.157, 3.007], [2.371, 8.213, 8.431], [8.713, 4.988, 2.478]], "O": [[3.152, 7.856, 3.532], [5.828, 6.454, 7.04], [0.33, 6.077, 10.563], [3.597, 4.568, 7.543], [0.852, 3.143, 1.653], [1.336, 0.666, 2.816], [9.68, 1.444, 0.798], [3.157, 10.204, 4.501], [3.137, 2.758, 3.562], [9.979, 6.198, 2.209], [8.722, 7.979, 4.166], [9.157, 5.116, 4.361], [9.173, 9.58, 10.215], [3.503, 7.036, 9.331], [0.839, 9.036, 1.289], [3.985, 1.963, 9.082], [9.077, 7.172, 9.302], [10.672, 2.705, 4.526], [8.562, 3.169, 6.472], [9.908, 8.871, 6.835], [6.27, 1.123, 7.523], [5.675, 1.804, 4.191], [3.621, 6.541, 5.727], [5.117, 9.722, 6.553], [1.796, 1.235, 0.082], [3.303, 9.656, 9.064], [8.081, 8.295, 1.292], [1.73, 3.804, 9.649], [8.148, 4.936, 0.687], [5.936, 9.604, 3.18], [7.161, 5.807, 2.827], [2.483, 8.756, 6.704], [7.745, 10.379, 5.463], [8.691, 3.212, 2.609], [4.389, 1.583, 1.137], [1.311, 3.64, 6.488], [0.171, 0.367, 5.738], [6.488, 4.581, 5.25], [0.559, 8.67, 4.12], [6.349, 6.644, 9.868], [6.956, 1.811, 10.108], [8.542, 5.812, 7.101], [3.129, 1.339, 6.641], [0.876, 8.913, 9.279], [9.391, 3.398, 9.287], [0.361, 6.327, 5.842], [6.306, 3.903, 8.734], [7.514, 9.237, 8.114], [1.304, 6.706, 8.104], [4.523, 4.777, 10.418], [9.215, 0.185, 3.298], [9.069, 1.085, 7.739], [0.846, 1.716, 8.265], [4.504, 5.234, 3.694], [5.435, 7.245, 1.694], [1.629, 5.51, 3.704], [7.112, 0.714, 1.769], [5.974, 3.613, 1.478], [2.935, 6.386, 1.302], [5.79, 7.512, 4.683], [5.714, 9.395, 10.526], [3.444, 9.673, 1.396]], "Sn": [[10.274, 1.876, 2.766], [5.236, 2.843, 10.314], [9.608, 9.667, 4.951], [5.035, 5.594, 8.578], [10.552, 6.725, 4.01], [2.564, 2.885, 7.982], [10.423, 2.183, 6.541], [4.045, 8.523, 5.319], [10.44, 7.94, 0.065], [6.181, 5.557, 0.937], [2.008, 9.442, 2.896], [7.688, 2.45, 8.318], [7.381, 8.403, 9.957], [2.509, 1.971, 1.811], [5.357, 10.485, 1.452], [6.967, 7.857, 3.011], [0.288, 2.458, 10.201], [10.083, 7.01, 7.448]], "Zn": [[5.226, 3.407, 3.317], [2.049, 10.099, 10.497], [7.058, 0.575, 3.801], [4.287, 0.307, 8.047], [4.133, 7.921, 0.361], [4.022, 1.349, 4.916], [2.181, 5.52, 10.416], [2.101, 5.646, 6.62], [1.921, 10.539, 6.198], [9.587, 10.059, 8.368], [1.636, 3.695, 4.465], [7.801, 2.453, 1.038], [8.736, 10.346, 1.311], [9.381, 5.22, 9.927]]}}, "structure_relaxed_by_dft": {"cubic_cell_side_angstrom": 10.686, "positions_angstrom": {"Ge": [[6.767, 10.241, 6.909], [8.165, 4.757, 5.77], [5.296, 5.921, 5.4], [3.123, 6.156, 2.99], [2.367, 8.206, 8.42], [8.705, 4.985, 2.472]], "O": [[3.145, 7.853, 3.527], [5.831, 6.453, 7.038], [0.335, 6.064, 10.548], [3.614, 4.551, 7.531], [0.847, 3.153, 1.648], [1.34, 0.677, 2.811], [9.671, 1.448, 0.79], [3.156, 10.204, 4.497], [3.145, 2.765, 3.553], [9.962, 6.217, 2.195], [8.712, 7.967, 4.169], [9.154, 5.116, 4.351], [9.171, 9.566, 10.218], [3.507, 7.028, 9.312], [0.849, 9.024, 1.288], [3.983, 1.961, 9.08], [9.062, 7.159, 9.297], [10.66, 2.7, 4.526], [8.552, 3.16, 6.462], [9.894, 8.86, 6.831], [6.263, 1.126, 7.519], [5.683, 1.807, 4.204], [3.611, 6.539, 5.729], [5.113, 9.705, 6.552], [1.791, 1.234, 0.083], [3.302, 9.646, 9.062], [8.051, 8.288, 1.298], [1.728, 3.798, 9.63], [8.134, 4.919, 0.682], [5.919, 9.604, 3.192], [7.151, 5.803, 2.825], [2.479, 8.749, 6.695], [7.747, 10.377, 5.46], [8.68, 3.205, 2.617], [4.383, 1.58, 1.138], [1.309, 3.642, 6.485], [0.164, 0.362, 5.733], [6.48, 4.573, 5.245], [0.556, 8.664, 4.103], [6.342, 6.64, 9.867], [6.952, 1.804, 10.099], [8.544, 5.797, 7.105], [3.131, 1.339, 6.637], [0.866, 8.9, 9.272], [9.385, 3.395, 9.27], [0.357, 6.325, 5.837], [6.3, 3.9, 8.724], [7.504, 9.222, 8.114], [1.305, 6.69, 8.103], [4.51, 4.769, 10.411], [9.214, 0.179, 3.289], [9.059, 1.078, 7.741], [0.844, 1.705, 8.255], [4.501, 5.238, 3.693], [5.412, 7.238, 1.706], [1.623, 5.506, 3.689], [7.109, 0.718, 1.768], [5.962, 3.61, 1.481], [2.924, 6.387, 1.282], [5.783, 7.508, 4.686], [5.713, 9.396, 10.517], [3.445, 9.677, 1.401]], "Sn": [[10.265, 1.875, 2.765], [5.231, 2.837, 10.313], [9.599, 9.652, 4.946], [5.036, 5.589, 8.572], [10.551, 6.716, 4.003], [2.568, 2.876, 7.968], [10.412, 2.175, 6.533], [4.041, 8.52, 5.31], [10.43, 7.923, 0.079], [6.166, 5.557, 0.945], [2.009, 9.444, 2.895], [7.681, 2.449, 8.309], [7.377, 8.395, 9.951], [2.506, 1.985, 1.807], [5.356, 10.482, 1.458], [6.952, 7.855, 3.02], [0.289, 2.454, 10.185], [10.081, 7.005, 7.449]], "Zn": [[5.232, 3.412, 3.336], [2.046, 10.09, 10.495], [7.069, 0.591, 3.8], [4.295, 0.3, 8.049], [4.141, 7.934, 0.345], [4.024, 1.344, 4.914], [2.191, 5.518, 10.382], [2.103, 5.637, 6.616], [1.916, 10.536, 6.195], [9.608, 10.05, 8.371], [1.643, 3.694, 4.466], [7.802, 2.463, 1.031], [8.729, 10.341, 1.31], [9.372, 5.215, 9.914]]}}, "run_times": ["r²SCAN response to a field in our DFT code, 4 runs (100 atoms): 27 to 33 s each on one H100."]}